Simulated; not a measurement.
{"material": "amorphous SiO₂/largely crystalline HfO₂ with an oxide layer of 50% Ba and 50% Nb", "family": "dipole layers between amorphous silica and largely crystalline hafnia", "design": {"dopant": "Ba", "codopant": "Nb", "share": 50}, "added_cations_1e14_per_cm2": {"Ba": 3.63, "Nb": 3.63}, "method": "Learned potentials made this structure. NEP89 quenched the two films, and PET-MAD relaxed them, and then, with every mass set to 25 u, melted the middle of the stack at 5000 K, held it at 3200 K for 4.5 ps, cooled it to 1400 K in 9 ps and then to 100 K, and relaxed it. r²SCAN at 500 eV (PAW, Γ point, dipole correction) then relaxed it for up to 12 steps, towards 0.12 eV/Å. Atoms tagged 0 stayed where the potentials put them, and those tagged 2 moved as one body. The undoped stacks' and crystalline oxides' values were calculated beforehand in the DFT code, with the same PAW files. A threshold shift is the vacuum step of a blank, which is the same stack with a layer of HfO₂, less this stack's.", "check_against_measurements": "This method missed its check: for six elements, differences between mean shifts were 0.32 V off, where 0.25 was allowed and predicting no change gives 0.44. That supports a large change's direction, and not its size. The other quantities are unchecked. No measured shift was compared for Ba. No measured shift was compared for Nb.", "limits": "There is no silicon channel, gate metal or fixed charge, and the layer was put at the interface by hand. The potentials have no explicit long-range electrostatics. PET-MAD's energies favour large dipoles more than r²SCAN's do, so it probably exaggerates differences between layers. The slab's free faces can set its gap. The melt's height is fixed by an assumed volume for each oxide, which the added thickness mostly repeats.", "note": "This is one small glass. Its step scatters from glass to glass by 0.6 to 1.2 V, depending on the layer, so only the mean of many is a prediction. A state's shares are as the DFT code divides it among the atoms, and another division would give other shares.", "zero_of_the_shifts": "The blank only adds HfO₂ to HfO₂, which should shift nothing, yet its vacuum step lies 0.26 ± 0.05 V from that of the stack with no layer, for an unknown cause. So the zero of these shifts is unsure by about that much, and those from the blank were mostly more negative than the measured ones.", "threshold_shift_of_all_cells_V": {"mean": -0.804, "standard_error": 0.074, "cells": 128, "mean_from_the_stack_with_no_layer": -0.539}, "r2SCAN": {"vacuum_step_hafnia_less_silica_eV": -1.453, "slab_gap_eV": 2.93, "highest_filled_state_shares": {"O": 0.95, "Si": 0.05, "Hf": 0.0, "Ba": 0.0, "Nb": 0.0}, "lowest_empty_state_shares": {"O": 0.31, "Si": 0.0, "Hf": 0.06, "Ba": 0.0, "Nb": 0.62}, "threshold_shift_V": -0.243, "largest_force_left_eV_per_angstrom": 1.327, "dopants": {"Ba": {"effective_coordination_number": 5.45, "oxygen_bond_angstrom": 2.748, "share_of_its_oxygens_on_Si": 0.47, "share_of_its_oxygens_on_Hf": 0.47}, "Nb": {"effective_coordination_number": 5.15, "oxygen_bond_angstrom": 1.968, "share_of_its_oxygens_on_Si": 0.22, "share_of_its_oxygens_on_Hf": 0.74}}, "Si_O_Si_bridges": 43, "oxygens_on_one_Si": 11, "O_O_bonds": 0}, "structure_from_the_learned_potentials": {"cell_angstrom": [10.5, 10.5, 30.0], "elements": "O O O O O Si Si O O O O O O O Si O O Si O O O Si Si Si Si O O Si O O O Si O Si O O O O O O O Si O O O Si O Si O O Si Si O O Si O Si O O Si Si O O O Si O Si O O Si O Si O O O O Hf Hf O Hf Hf O O O O O O O O Hf O O Hf Hf O Hf O Hf Hf O O O Hf O Hf Hf O Hf O Hf O O O O Hf O Hf Hf O Hf O Hf O Hf O O O O O O O O O O O O O O O Hf Hf Hf O O Ba O O O O Nb O O Nb Ba O Ba Nb Nb O Ba O O O O O O", "tags": "0001000011000001111000010111010011111001001001101011111011010011100111102112122122111112222121222111112112221121221212221112111222121122212121121111111111111111111111", "positions_angstrom": [[8.595, 2.858, 5.339], [7.49, 2.323, 7.649], [4.572, 2.184, 7.934], [5.218, 6.187, 11.558], [8.938, 7.068, 8.59], [7.246, 3.088, 6.24], [4.482, 1.883, 6.344], [7.182, 4.684, 6.523], [7.59, 3.134, 11.604], [5.185, 10.293, 9.179], [0.291, 10.341, 8.004], [3.583, 8.041, 5.887], [9.866, 8.601, 6.297], [5.073, 6.066, 6.451], [10.054, 2.414, 5.941], [9.914, 4.126, 12.112], [2.655, 6.639, 11.835], [4.67, 1.293, 9.348], [3.201, 0.725, 9.99], [5.875, 2.416, 5.66], [7.478, 7.368, 6.489], [3.532, 6.531, 6.491], [8.811, 2.454, 8.571], [5.614, 7.744, 11.179], [6.568, 6.095, 7.026], [9.089, 3.678, 9.573], [2.126, 8.845, 10.31], [2.678, 3.771, 13.924], [2.935, 6.519, 8.012], [3.358, 4.767, 10.098], [10.207, 0.818, 5.603], [3.209, 9.513, 6.475], [3.617, 4.345, 12.707], [6.179, 6.122, 16.054], [0.422, 10.207, 12.8], [1.802, 5.003, 14.596], [9.001, 1.159, 9.493], [2.65, 5.409, 5.677], [6.499, 6.269, 8.647], [5.448, 2.148, 10.507], [4.184, 0.282, 6.099], [2.167, 3.931, 6.218], [1.213, 6.177, 9.753], [8.343, 9.506, 8.116], [10.048, 2.59, 7.551], [7.731, 6.692, 9.628], [5.789, 2.388, 13.23], [9.527, 10.202, 9.013], [8.163, 5.662, 10.784], [0.786, 3.398, 5.515], [3.743, 5.479, 11.549], [10.098, 9.113, 11.977], [9.927, 9.599, 10.415], [5.869, 8.693, 12.475], [1.601, 7.399, 10.84], [2.064, 4.099, 7.853], [3.6, 9.517, 9.609], [4.424, 8.251, 10.272], [1.741, 9.798, 5.879], [8.679, 4.174, 11.066], [8.673, 8.107, 7.321], [3.147, 9.31, 8.077], [0.289, 7.659, 11.765], [8.599, 8.919, 12.58], [7.17, 9.644, 12.752], [3.262, 2.797, 5.814], [2.335, 5.307, 8.924], [7.067, 7.896, 10.452], [7.083, 0.526, 11.9], [6.436, 2.022, 11.804], [9.8, 6.244, 14.126], [0.245, 10.005, 6.413], [3.898, 2.706, 24.594], [4.986, 2.623, 20.963], [2.213, 1.191, 18.913], [1.456, 2.705, 24.655], [5.53, 2.904, 15.089], [2.606, 4.454, 24.229], [9.106, 7.954, 22.64], [6.282, 2.753, 19.296], [0.017, 6.204, 23.13], [9.147, 9.709, 24.591], [5.032, 6.207, 20.967], [2.628, 6.295, 20.102], [10.265, 1.047, 19.022], [2.42, 2.707, 20.909], [7.111, 2.919, 16.868], [9.146, 2.709, 24.593], [6.705, 2.706, 24.648], [2.605, 0.954, 24.228], [6.386, 0.957, 22.83], [10.155, 6.164, 20.963], [7.852, 4.456, 24.222], [3.51, 4.479, 20.47], [1.456, 9.703, 24.653], [0.019, 2.706, 23.124], [9.108, 0.962, 22.637], [7.585, 0.931, 16.793], [8.902, 0.908, 20.529], [4.957, 9.784, 20.997], [2.486, 9.537, 20.237], [6.503, 9.615, 17.203], [2.605, 7.953, 24.23], [5.08, 0.994, 19.026], [8.937, 4.542, 17.081], [5.267, 6.207, 23.12], [6.382, 4.457, 22.831], [7.852, 7.955, 24.222], [5.75, 1.031, 15.775], [3.65, 0.961, 20.472], [3.858, 0.957, 22.643], [7.723, 9.703, 20.667], [6.706, 6.207, 24.646], [3.899, 9.709, 24.6], [8.961, 7.898, 20.496], [3.857, 7.96, 22.644], [3.608, 7.928, 20.606], [7.855, 0.957, 24.22], [1.134, 0.955, 22.839], [0.021, 9.704, 23.124], [5.037, 4.38, 19.187], [8.957, 4.53, 20.499], [9.972, 3.764, 18.781], [5.268, 2.706, 23.122], [4.908, 8.023, 19.122], [7.569, 0.949, 18.826], [10.302, 2.73, 21.02], [1.132, 4.457, 22.843], [1.458, 6.204, 24.661], [3.901, 6.207, 24.597], [10.243, 9.765, 21.008], [6.706, 9.707, 24.648], [2.196, 4.035, 18.813], [5.773, 7.559, 15.39], [9.103, 4.462, 22.638], [3.854, 4.46, 22.64], [9.147, 6.206, 24.602], [7.571, 4.698, 18.829], [1.134, 7.95, 22.842], [6.236, 9.656, 19.304], [5.267, 9.707, 23.125], [0.889, 9.803, 18.968], [7.386, 7.804, 19.008], [6.383, 7.957, 22.832], [1.325, 0.485, 15.232], [9.266, 0.352, 16.149], [1.358, 9.222, 17.186], [7.77, 5.997, 16.28], [5.651, 4.886, 15.184], [10.444, 4.642, 13.972], [7.739, 2.741, 20.653], [7.637, 6.148, 20.776], [1.07, 2.667, 19.449], [9.299, 8.107, 16.279], [10.336, 5.835, 17.021], [1.045, 1.621, 11.171], [5.512, 9.463, 15.489], [6.232, 6.262, 19.353], [3.792, 9.681, 15.191], [2.242, 6.265, 17.288], [9.568, 3.667, 15.3], [3.551, 2.984, 15.044], [1.486, 2.809, 13.403], [7.013, 9.898, 14.339], [5.522, 6.157, 17.53], [10.062, 8.281, 18.913]]}, "structure_after_r2SCAN": {"cell_angstrom": [10.5, 10.5, 30.0], "elements": "O O O O O Si Si O O O O O O O Si O O Si O O O Si Si Si Si O O Si O O O Si O Si O O O O O O O Si O O O Si O Si O O Si Si O O Si O Si O O Si Si O O O Si O Si O O Si O Si O O O O Hf Hf O Hf Hf O O O O O O O O Hf O O Hf Hf O Hf O Hf Hf O O O Hf O Hf Hf O Hf O Hf O O O O Hf O Hf Hf O Hf O Hf O Hf O O O O O O O O O O O O O O O Hf Hf Hf O O Ba O O O O Nb O O Nb Ba O Ba Nb Nb O Ba O O O O O O", "tags": "0001000011000001111000010111010011111001001001101011111011010011100111102112122122111112222121222111112112221121221212221112111222121122212121121111111111111111111111", "positions_angstrom": [[8.595, 2.858, 5.339], [7.49, 2.323, 7.649], [4.572, 2.184, 7.934], [5.245, 6.247, 11.598], [8.938, 7.068, 8.59], [7.246, 3.088, 6.24], [4.482, 1.883, 6.344], [7.182, 4.684, 6.523], [7.58, 3.191, 11.726], [5.212, 10.221, 9.013], [0.291, 10.341, 8.004], [3.583, 8.041, 5.887], [9.866, 8.601, 6.297], [5.073, 6.066, 6.451], [10.054, 2.414, 5.941], [10.01, 4.031, 11.997], [2.717, 6.649, 11.806], [4.775, 1.227, 9.259], [3.337, 0.718, 10.017], [5.875, 2.416, 5.66], [7.478, 7.368, 6.489], [3.532, 6.531, 6.491], [8.811, 2.454, 8.571], [5.671, 7.807, 11.314], [6.568, 6.095, 7.026], [8.973, 3.688, 9.559], [2.152, 8.8, 10.238], [2.63, 3.763, 13.8], [2.935, 6.519, 8.012], [3.425, 4.81, 10.05], [10.207, 0.818, 5.603], [3.209, 9.513, 6.475], [3.62, 4.277, 12.59], [6.036, 5.836, 15.622], [0.515, 10.256, 12.692], [1.762, 5.048, 14.339], [9.042, 1.166, 9.5], [2.65, 5.409, 5.677], [6.499, 6.269, 8.647], [5.736, 2.06, 10.268], [4.184, 0.282, 6.099], [2.167, 3.931, 6.218], [1.213, 6.144, 9.769], [8.343, 9.506, 8.116], [10.048, 2.59, 7.551], [7.727, 6.696, 9.643], [5.563, 2.011, 12.916], [9.527, 10.202, 9.013], [8.168, 5.672, 10.8], [0.786, 3.398, 5.515], [3.789, 5.484, 11.52], [10.199, 9.12, 11.937], [9.908, 9.532, 10.386], [6.024, 8.757, 12.657], [1.642, 7.38, 10.823], [2.064, 4.099, 7.853], [3.631, 9.529, 9.602], [4.475, 8.518, 10.584], [1.741, 9.798, 5.879], [8.69, 4.177, 11.085], [8.673, 8.107, 7.321], [3.147, 9.31, 8.077], [0.379, 7.666, 11.8], [8.744, 8.891, 12.657], [7.386, 9.731, 12.771], [3.262, 2.797, 5.814], [2.335, 5.307, 8.924], [7.074, 7.91, 10.502], [7.341, 0.497, 11.78], [6.558, 1.94, 11.65], [9.411, 6.028, 13.684], [0.245, 10.005, 6.413], [3.369, 2.252, 24.114], [4.469, 2.174, 20.513], [1.737, 0.754, 18.386], [0.927, 2.252, 24.174], [5.428, 2.624, 14.752], [2.076, 4.001, 23.749], [8.577, 7.501, 22.16], [5.783, 2.296, 18.96], [-0.512, 5.75, 22.65], [8.617, 9.256, 24.11], [4.549, 5.776, 20.464], [2.129, 5.865, 19.662], [9.806, 0.624, 18.647], [1.918, 2.232, 20.448], [7.098, 2.496, 16.053], [8.617, 2.255, 24.113], [6.175, 2.253, 24.167], [2.076, 0.501, 23.748], [5.856, 0.503, 22.349], [9.632, 5.711, 20.477], [7.322, 4.003, 23.741], [2.989, 4.046, 19.987], [0.927, 9.249, 24.173], [-0.51, 2.253, 22.644], [8.579, 0.509, 22.156], [7.426, 0.491, 16.277], [8.378, 0.475, 20.057], [4.45, 9.305, 20.506], [1.955, 9.109, 19.803], [6.201, 9.263, 16.707], [2.076, 7.5, 23.75], [4.578, 0.533, 18.576], [8.636, 4.008, 16.517], [4.738, 5.753, 22.64], [5.852, 4.003, 22.35], [7.323, 7.502, 23.742], [5.225, 0.672, 15.411], [3.134, 0.472, 19.988], [3.329, 0.503, 22.162], [7.206, 9.284, 20.105], [6.176, 5.754, 24.166], [3.369, 9.255, 24.12], [8.454, 7.447, 19.992], [3.328, 7.507, 22.163], [3.128, 7.499, 20.117], [7.326, 0.503, 23.74], [0.604, 0.502, 22.358], [-0.508, 9.25, 22.643], [4.498, 3.929, 18.694], [8.454, 4.06, 20.023], [9.52, 3.398, 18.295], [4.738, 2.253, 22.641], [4.364, 7.58, 18.57], [7.091, 0.676, 18.332], [9.804, 2.331, 20.541], [0.602, 4.004, 22.363], [0.929, 5.75, 24.181], [3.372, 5.753, 24.117], [9.708, 9.271, 20.515], [6.177, 9.254, 24.168], [1.703, 3.602, 18.359], [5.785, 7.31, 14.974], [8.574, 4.009, 22.158], [3.325, 4.007, 22.16], [8.617, 5.752, 24.122], [7.007, 4.084, 18.382], [0.604, 7.497, 22.361], [5.725, 9.192, 18.73], [4.738, 9.254, 22.644], [0.381, 9.34, 18.513], [6.851, 7.341, 18.564], [5.854, 7.504, 22.351], [1.347, 0.276, 15.143], [9.217, -0.07, 16.081], [1.086, 8.691, 16.826], [7.576, 5.691, 16.144], [5.738, 4.606, 14.634], [10.33, 4.544, 13.955], [7.232, 2.28, 20.322], [7.14, 5.663, 20.263], [0.601, 2.226, 18.998], [9.175, 7.693, 15.674], [10.273, 5.061, 15.955], [1.103, 1.704, 11.093], [5.288, 9.206, 14.909], [5.753, 5.753, 18.858], [3.55, 9.13, 14.762], [2.068, 5.972, 16.817], [9.222, 3.174, 14.753], [3.469, 3.022, 14.973], [1.451, 2.759, 13.351], [7.182, 10.095, 14.323], [5.132, 5.722, 16.975], [9.572, 7.788, 18.397]]}, "run_times": ["melt and quench of 2 cells with the learned potential PET-MAD, 64 runs (166 atoms): 2,887 to 5,037 s each on 4 vCPUs (AMD EPYC, Intel Xeon).", "r²SCAN relaxation, 128 runs (166 atoms): 111 to 1,310 s each on 16 vCPUs (AMD EPYC, Intel Xeon).", "HSE06 single point, 4 runs (166 atoms): 377 to 458 s each on 16 vCPUs (AMD EPYC)."]}